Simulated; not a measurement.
{"what": "Modifying a surface, as before an etch: added I, on bare Si(111), with adatoms and rest atoms (2×2)", "coverage": "4 I atoms in the cell, which is 2.6 per nm², or 1/3 for each (1×1) cell of the unreconstructed face", "series": "The coverage changes, through 2, 4, 6, 8, 12, 16 and 18 in the cell.", "method": "Plane-wave PAW DFT in our DFT code, with a smooth cutoff centred on 570 eV, a Γ-centred 3×3 mesh, a dipole correction, and Gaussian smearing of 0.02 eV, extrapolated to zero. Slabs and gases were relaxed in r²SCAN+rVV10. RPBE, rev-vdW-DF2 and HSE06 are single points on the r²SCAN+rVV10 structures and lattice, and of those only rev-vdW-DF2 has dispersion. The cell keeps the untreated lattice, so a modified layer can be strained. Energies have no zero-point, thermal or spin–orbit terms, and none is a barrier. Each slab's energy had a search for lower electronic states, spin-polarised ones included (a lighter one in HSE06). Each gas is the lowest of a few shapes, in each functional's own lowest spin, which needn't be the measured ground state.", "starting_surface": "H₁₂Si₇₅, over 153.5 Å². The slab was cut from the bulk crystal, with 3 bilayers, adatoms on T4 sites and an H-capped back. The lowest bilayer and its H are held. The (2×2) pattern is a model of the real face's larger 7×7 reconstruction.", "search": "Basin hopping with short anneals, on the learned potentials PET-MAD-XS and PET-MAD-S (1.6), which have no spin, tried 4,082 structures, with the added atoms on the surface, in its bonds and beneath it. From the lowest, 200 more were tried on another learned potential. The lowest structures with other added elements were also tried here, first on a learned potential. The surface's own atoms could move, but none was added or lost. A structure didn't count if a molecule had come off, if two like added atoms had bonded, if one lay among the held atoms, or if it stood over 6 Å above the starting top. DFT calculated 20 of them and relaxed 12, with PET-MAD-S choosing the optimiser's steps. DFT ranked them without spin, apart from the few that had a search for lower states, and then tried 7 of the others again with spin. The lowest in this cell needn't be the real surface's form, nor one that it can reach.", "known_errors": "This kind's check against measurements passed for structures, and missed for energies and levels. In r²SCAN+rVV10, 25 bond lengths of adatoms on metals, Si and Ge were off by a mean 1.3% (0.03 Å), and the commonest site was right in all 30 layers, though for I on Ni(100) the lowest structure was a rebuilt one, and not the measured overlayer. It overbound H, O, Cl and I on metals by a mean 12% of the bond to the free atom (0.41 eV in 14 cases, against a mark of 8%), and by 28% in the four with a halogen. On those 14, rev-vdW-DF2 erred by 12% and RPBE by 5%. They take the lowest calculated coverage, which can be below the measured one. In r²SCAN+rVV10, eight changes of a work function, ionisation energy or electron affinity were off by a mean 38% (0.51 eV, against a mark of 25%), and 11 of 12 measured signs were right. The largest error was 87% (2.6 eV), for O on diamond, where the search found a rebuilt layer that the real surface needn't have. No binding energy was checked on a semiconductor. Against nine measured enthalpies of reactions among main-group gases, the bare electronic energies were off by a mean 2% (0.16 eV) in r²SCAN+rVV10, 8% in RPBE, 5% in rev-vdW-DF2 and 2% in HSE06. Against four of tungsten's fluorides, which also lack spin–orbit coupling, r²SCAN+rVV10 overbound by a mean 7% (0.9 eV). Removal energies haven't been checked against measurements, and aren't etch rates. They can jump by several eV between coverages, with how well the hole heals. Of about 1,600 whose remaining atoms another calculation also reached, a fifth were over 10% lower with the rest in its lowest known form. RPBE's removal energies can be far below the others'. In one test each on Si, TiN and HfO₂, relaxing the slabs in RPBE at its own volume raised them by 1, 5 and 19% (up to 0.65 eV), which closed under a fifth of that difference. A second search, twice as hard and from another seed, ended over 0.05 eV a cell above or below the first in 3 of 78 plain overlayers, and in 33 of 76 rebuilt layers. Those 33 differed by a median 3% of the mean reaction energy (0.04 eV), and four by over 10%. On the same structures and one k-point, VASP differed from our DFT code by a mean 0.7% in both 173 reaction energies (0.01 eV) and 100 removal energies (0.03 eV). Lower structures can still have been missed. A rebuilt layer's shift of levels depends on the structure that its search ended in, which all the methods share. In 76 such layers a second search moved it by a mean 22% (0.24 eV) in r²SCAN+rVV10, and by up to 2 eV, with a change of sign. It moved 78 plain overlayers' shifts by a mean 4%, and seven of those by 0.05 to 0.5 eV.", "lowest_structure_in_r²SCAN+rVV10": "Back bonds broken in the cell: 6. Added atoms that lie beneath a neighbour: 0. Atoms other than H, N, O, S and halogens that lie over 1.2 Å from the starting places that they best match: 2 Si (up to 3.8 Å). New bonds among the surface's own atoms: 6 Si–Si.", "reaction_energies_eV (negative is downhill)": [{"reaction": "1/2 I₂(g) → I(surface)", "mean_from_the_starting_surface": {"r²SCAN+rVV10": -2.09, "RPBE": -1.58, "rev-vdW-DF2": -1.89, "HSE06": -1.93}, "methods_on_its_sign": "they agree", "mean_from_2_to_4_in_the_cell": {"r²SCAN+rVV10": -2.04, "RPBE": -1.57, "rev-vdW-DF2": -1.85, "HSE06": -1.91}}, {"reaction": "I(g) → I(surface)", "mean_from_the_starting_surface": {"r²SCAN+rVV10": -3.13, "RPBE": -2.57, "rev-vdW-DF2": -3.01, "HSE06": -2.97}, "methods_on_its_sign": "they agree"}, {"reaction": "HI(g) → I(surface) + 1/2 H₂(g)", "mean_from_the_starting_surface": {"r²SCAN+rVV10": -2.04, "RPBE": -1.54, "rev-vdW-DF2": -1.88, "HSE06": -1.86}, "methods_on_its_sign": "they agree"}], "taking_off_an_atom": {"about": "The energy to take one atom of the surface into the gas, alone or with ligands from within 5 Å. PET-MAD-S ranked up to 12 unlike atoms that have enough within that reach, mostly with only their own and the nearest others, and DFT relaxed what the easiest of those left behind. That had no further search, so each value is an upper bound on its reaction's energy in this cell. A lone atom was taken from a modified site. Bonds and moves are net changes, since a like atom can drop into the hole. Only these products were tried.", "from_this_surface": [{"leaves_as": "SiI(g)", "its_unpaired_electrons_in_r²SCAN+rVV10": 1, "energy_eV": {"r²SCAN+rVV10": 4.68, "RPBE": 4.15, "rev-vdW-DF2": 4.63, "HSE06": 4.5}, "methods_on_the_sign": "they agree", "bonds_cut": {"Si–Si": 3}, "its_ligands": "It had 1 of its 1 ligand already.", "atoms_tried": 11, "largest_move_of_the_rest_Å": 0.51}, {"leaves_as": "SiI₂(g)", "its_unpaired_electrons_in_r²SCAN+rVV10": 0, "energy_eV": {"r²SCAN+rVV10": 4.63, "RPBE": 3.75, "rev-vdW-DF2": 4.54, "HSE06": 4.3}, "methods_on_the_sign": "they agree", "bonds_cut": {"Si–Si": 3, "Si–I": 1}, "its_ligands": "It had 1 of its 2 ligands, and took 1 from other atoms.", "atoms_tried": 7, "largest_move_of_the_rest_Å": 0.49}], "from_the_starting_surface": [{"leaves_as": "Si(g)", "its_unpaired_electrons_in_r²SCAN+rVV10": 2, "energy_eV": {"r²SCAN+rVV10": 5.23, "RPBE": 4.85, "rev-vdW-DF2": 5.2, "HSE06": 5.11}, "methods_on_the_sign": "they agree", "bonds_cut": {"Si–Si": 4}, "atoms_tried": 5, "largest_move_of_the_rest_Å": 0.53}]}, "the_modified_layer": {"about": "All in r²SCAN+rVV10, as means over each group. For the surface's own atoms, two numbers are the values before and after the modification. Bonds are judged by distance. A back bond joins two of the starting surface's atoms, other than H and terminal groups, and counts as broken once it's 25% longer or another atom has gone into it. ICOHP (more negative for a stronger covalent bond, and not a bond energy) and the bond order ICOBI come from our DFT code's own, still provisional projection, and compare only between bonds of the same elements. Bader's charges are left out where their basins are in doubt. Löwdin's depend on the projection, and show only trends.", "added_atoms": [{"atoms": "4 I, bonded to 1 Si", "height_over_those_Å": 2.47, "Bader_charge_e": -0.53, "Löwdin_charge_e": -0.08, "I–Si": {"length_Å": 2.477, "ICOHP_eV": -5.26, "ICOBI": 0.93}}], "lowest_and_highest_added_atom_over_the_starting_top_Å": [1.33, 2.71], "mean_distance_to_the_nearest_like_added_atom_Å": {"I": 4.36}, "the_surface's_atoms": [{"atoms": "4 Si, bonded to 1 I of the added atoms", "rise_Å": 0.03, "Bader_charge_e": [0.05, 0.42], "change_of_Löwdin_charge_e": 0.17, "back_bonds_an_atom": {"before": 3.8, "kept": 3.2, "broken": 0.5}, "kept_back_bonds": {"to": "Si", "length_Å": [2.405, 2.41], "ICOHP_eV": [-4.8, -4.87], "ICOBI": [0.857, 0.834]}}], "broken_back_bonds_in_the_cell": 6, "the_cell's_net_and_summed_absolute_moments_μB": {"after": [0.0, 1.6]}}, "levels_eV": {"about": "The edges are the highest filled and lowest empty levels on the mesh, from the vacuum over the top face. The whole slab's are often states of its untreated back, so the upper half's take only levels with a third or more of their weight above about the starting slab's middle, and can jump by 1 eV or more as a level crosses that share. They are a thin slab's, which may be surface states, and aren't the bulk's ionisation energy or electron affinity.", "edges": {"r²SCAN+rVV10": {"before": {"whole_slab": [-5.07, -4.35], "upper_half": [-5.07, -4.35]}, "after": {"whole_slab": [-4.94, -4.35], "upper_half": [-4.94, -4.35]}}, "HSE06": {"before": {"whole_slab": [-5.21, -4.15], "upper_half": [-5.21, -4.15]}, "after": {"whole_slab": [-5.13, -4.23], "upper_half": [-5.13, -4.23]}}}, "rise_of_the_vacuum_level_over_the_held_atoms'_potential": {"r²SCAN+rVV10": 0.16, "RPBE": 0.17, "rev-vdW-DF2": 0.18, "HSE06": 0.24}}, "other_structures": {"others_that_r²SCAN+rVV10_relaxed_to_within_0.01_to_0.2_eV_a_cell": 0, "some_with_other_sites_or_bonds (which needn't be the next lowest)": [{"r²SCAN+rVV10_energy_above_this_one_eV_a_cell": 0.24, "added_atoms": "4 I bonded to 1 Si. Broken bonds of the surface's own: 0."}]}, "structure": {"about": "Relaxed in r²SCAN+rVV10, in Cartesian Å, and without its 60 deepest atoms.", "cell": [[13.315, 0.0, 0.0], [-6.657, 11.531, 0.0], [0.0, 0.0, 29.0]], "added": ["I -2.16 7.79 14.44", "I 2.35 11.29 13.07", "I 5.27 1.91 13.07", "I 9.02 4.08 13.06"], "others": ["Si 4.44 7.68 12.01", "Si 1.10 1.92 12.00", "Si -2.20 7.71 11.98", "Si 2.24 11.49 10.60", "Si 5.50 1.92 10.60", "Si 8.90 3.88 10.60", "Si 5.47 5.91 10.58", "Si -0.94 1.92 10.57", "Si 5.48 9.40 10.56", "Si 2.43 7.65 10.56", "Si -1.21 9.43 10.55", "Si 2.08 3.68 10.55", "Si 2.08 0.17 10.55", "Si -4.19 7.72 10.55", "Si -1.20 6.00 10.55", "Si 1.10 5.77 9.97", "Si -5.54 9.60 9.97", "Si 7.78 5.85 9.90", "Si -2.16 3.90 9.90", "Si 1.12 9.52 9.90", "Si -2.29 11.49 9.90", "Si 4.50 11.48 9.90", "Si 4.36 3.88 9.90", "Si 7.77 1.92 9.89", "Si 4.46 7.65 9.38", "Si 1.07 1.92 9.38", "Si -2.20 7.71 9.31"]}, "run_times": ["r²SCAN+rVV10 relaxation of the starting surface in our DFT code, with other functionals' single points (87 atoms): 509 s on 16 vCPUs (AMD EPYC).", "r²SCAN+rVV10 relaxations of a gas in our DFT code, with other functionals' single points, 7 runs (1 to 3 atoms): 29 to 745 s each on 8 vCPUs (AMD EPYC).", "r²SCAN+rVV10 relaxations with the treatment undone, in our DFT code (87 atoms): 281 s on 16 vCPUs (AMD EPYC 9755).", "r²SCAN+rVV10 relaxations of the surfaces that products leave behind, in our DFT code, with other functionals' single points, 2 runs (86 to 89 atoms): 1,273 to 14,251 s each on 16 vCPUs (AMD EPYC, AMD EPYC 9755).", "HSE06 single points in our DFT code, from r²SCAN+rVV10's states, 2 runs (87 to 91 atoms): 68 to 106 s each on one H100.", "basin hopping on the learned potentials PET-MAD-XS and PET-MAD-S (1.6), 2 runs (91 atoms): 604 to 900 s each on 16 vCPUs (AMD EPYC, Intel Xeon).", "random changes to structures, with no calculation: 6 s on 4 vCPUs (Intel Xeon).", "relaxations with a learned potential, and not DFT, 3 runs (91 atoms): 1 to 15 s each on one shared H100.", "r²SCAN+rVV10 relaxations of a coverage's candidates in our DFT code, with other functionals' single points, 2 runs (91 atoms): 4,544 to 6,364 s each on 16 vCPUs (AMD EPYC, Intel Xeon 6975P-C).", "a look for atoms to remove, on the learned potential PET-MAD-S (1.6): 74 s on 16 vCPUs (AMD EPYC 9755)."]}